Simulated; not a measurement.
{"material": "amorphous SiO₂/largely crystalline HfO₂ with an oxide layer of 50% Li and 50% U", "family": "dipole layers between amorphous silica and largely crystalline hafnia", "design": {"dopant": "Li", "codopant": "U", "share": 50}, "added_cations_1e14_per_cm2": {"Li": 3.63, "U": 3.63}, "method": "Learned potentials made this structure. NEP89 quenched the two films, and PET-MAD relaxed them, and then, with every mass set to 25 u, melted the middle of the stack at 5000 K, held it at 3200 K for 4.5 ps, cooled it to 1400 K in 9 ps and then to 100 K, and relaxed it. r²SCAN at 500 eV (PAW, Γ point, dipole correction) then relaxed it for up to 12 steps, towards 0.12 eV/Å. Atoms tagged 0 stayed where the potentials put them, and those tagged 2 moved as one body. The undoped stacks' and crystalline oxides' values were calculated beforehand in the DFT code, with the same PAW files. A threshold shift is the vacuum step of a blank, which is the same stack with a layer of HfO₂, less this stack's.", "check_against_measurements": "This method missed its check: for six elements, differences between mean shifts were 0.32 V off, where 0.25 was allowed and predicting no change gives 0.44. That supports a large change's direction, and not its size. The other quantities are unchecked. No measured shift was compared for Li. No measured shift was compared for U.", "limits": "There is no silicon channel, gate metal or fixed charge, and the layer was put at the interface by hand. The potentials have no explicit long-range electrostatics. PET-MAD's energies favour large dipoles more than r²SCAN's do, so it probably exaggerates differences between layers. The slab's free faces can set its gap. The melt's height is fixed by an assumed volume for each oxide, which the added thickness mostly repeats.", "note": "This is one small glass. Its step scatters from glass to glass by 0.6 to 1.2 V, depending on the layer, so only the mean of many is a prediction. A state's shares are as the DFT code divides it among the atoms, and another division would give other shares.", "zero_of_the_shifts": "The blank only adds HfO₂ to HfO₂, which should shift nothing, yet its vacuum step lies 0.26 ± 0.05 V from that of the stack with no layer, for an unknown cause. So the zero of these shifts is unsure by about that much, and those from the blank were mostly more negative than the measured ones.", "threshold_shift_of_all_cells_V": {"mean": -0.603, "standard_error": 0.077, "cells": 122, "mean_from_the_stack_with_no_layer": -0.338}, "r2SCAN": {"vacuum_step_hafnia_less_silica_eV": -0.974, "slab_gap_eV": 1.303, "highest_filled_state_shares": {"O": 0.93, "Si": 0.03, "Hf": 0.01, "Li": 0.03, "U": 0.0}, "lowest_empty_state_shares": {"O": 0.1, "Si": 0.0, "Hf": 0.0, "Li": 0.0, "U": 0.9}, "threshold_shift_V": -0.117, "largest_force_left_eV_per_angstrom": 0.084, "dopants": {"Li": {"effective_coordination_number": 3.16, "oxygen_bond_angstrom": 1.908, "share_of_its_oxygens_on_Si": 0.09, "share_of_its_oxygens_on_Hf": 0.55}, "U": {"effective_coordination_number": 3.97, "oxygen_bond_angstrom": 1.969, "share_of_its_oxygens_on_Si": 0.28, "share_of_its_oxygens_on_Hf": 0.44}}, "Si_O_Si_bridges": 42, "oxygens_on_one_Si": 12, "O_O_bonds": 0}, "structure_from_the_learned_potentials": {"cell_angstrom": [10.5, 10.5, 29.0], "elements": "O O O Si O O Si Si O O O O O O Si O O Si Si O O O Si O O Si Si Si Si O O O Si Si O O O O O O O O O Si O Si O O O O O O Si Si Si O Si O Si O Si O O Si O Si Si O O O O O O O Hf Hf O O O Hf O O O Hf O Hf Hf O O O O Hf O Hf O O Hf O Hf O Hf O O Hf O Hf O O O O O O Hf O O O O Hf Hf Hf O O O O O Hf O Hf O O O Hf Hf Hf O O Hf O Hf O O O O O O Li Li O O O Li O Li O O O O O O U O O U U O U", "tags": "0101010001001100011110011111000000101000011100110011001110000000111100112121111221111222211111112111122221221222211122112221111212112112212211211111111111111111111111", "positions_angstrom": [[1.491, 1.993, 8.752], [3.058, 2.949, 10.538], [9.067, 2.102, 5.246], [6.681, 9.32, 10.76], [9.126, 8.83, 7.403], [5.042, 6.976, 11.162], [10.117, 4.784, 8.127], [3.852, 3.66, 6.415], [1.049, 8.034, 7.47], [6.825, 8.371, 16.275], [8.272, 7.332, 5.403], [5.706, 0.946, 7.973], [7.34, 2.103, 9.791], [0.462, 10.117, 8.786], [5.2, 6.271, 7.029], [8.322, 10.027, 5.208], [3.523, 3.583, 7.975], [0.671, 0.93, 9.674], [3.34, 4.267, 11.456], [10.061, 8.791, 12.202], [6.35, 10.026, 12.17], [2.605, 4.09, 5.502], [10.39, 8.672, 8.406], [1.43, 0.35, 11.047], [7.352, 5.349, 10.663], [8.522, 2.108, 10.947], [7.265, 0.377, 13.239], [8.874, 4.982, 10.88], [1.323, 4.971, 5.877], [8.034, 4.657, 5.599], [4.728, 7.453, 6.023], [4.507, 6.543, 8.477], [7.152, 0.854, 8.724], [3.943, 8.838, 6.319], [3.044, 8.344, 10.148], [4.949, 4.838, 6.325], [9.985, 4.887, 9.696], [9.481, 3.463, 7.423], [6.614, 1.457, 5.527], [8.233, 0.871, 7.505], [0.058, 4.29, 5.137], [7.581, 10.113, 9.654], [1.583, 9.575, 14.359], [3.939, 6.802, 10.008], [1.112, 4.947, 7.505], [1.286, 8.006, 5.858], [9.799, 1.532, 10.159], [5.321, 9.286, 9.881], [4.82, 10.1, 5.892], [6.773, 6.34, 7.29], [8.992, 3.528, 11.544], [10.05, 7.865, 9.777], [9.26, 3.594, 5.806], [5.319, 1.043, 6.382], [3.036, 2.353, 9.064], [6.758, 2.68, 17.356], [3.254, 9.739, 14.464], [9.29, 6.03, 7.488], [9.034, 8.709, 5.779], [0.013, 8.662, 5.129], [8.076, 6.075, 6.406], [2.578, 8.879, 5.469], [1.52, 6.485, 5.38], [8.101, 0.973, 5.882], [9.44, 6.246, 11.842], [3.86, 9.606, 9.299], [9.271, 7.787, 11.222], [4.871, 5.828, 14.071], [3.565, 8.89, 7.898], [4.25, 2.17, 5.986], [3.48, 9.796, 12.804], [8.192, 1.262, 12.258], [6.942, 5.345, 23.164], [2.988, 5.574, 10.453], [4.23, 5.582, 23.264], [4.381, 10.378, 19.199], [4.454, 6.648, 17.228], [1.712, 4.455, 17.118], [7.139, 5.668, 16.213], [4.346, 1.68, 23.304], [8.254, 0.231, 23.306], [10.011, 4.946, 15.081], [7.105, 3.658, 19.857], [8.913, 6.669, 19.522], [6.783, 6.274, 19.16], [7.011, 7.273, 22.478], [1.448, 3.538, 21.695], [5.308, 7.295, 23.697], [0.028, 3.463, 23.283], [7.213, 7.002, 13.718], [3.909, 1.735, 18.88], [3.275, 3.344, 17.91], [3.044, 9.41, 18.015], [5.373, 7.105, 15.569], [8.312, 1.36, 20.956], [9.161, 5.138, 18.287], [9.604, 9.053, 23.099], [1.937, 3.945, 19.745], [6.78, 4.632, 17.935], [0.422, 9.682, 17.198], [0.066, 0.756, 18.43], [8.07, 8.031, 23.871], [8.357, 6.155, 21.333], [9.22, 5.082, 22.858], [5.737, 1.929, 21.871], [6.059, 5.64, 12.275], [2.76, 2.089, 22.222], [4.94, 5.37, 21.449], [0.437, 1.797, 21.148], [2.376, 4.995, 22.701], [3.024, 10.472, 23.463], [8.529, 8.986, 21.389], [6.432, 3.851, 21.716], [0.302, 7.24, 19.99], [4.192, 3.118, 16.139], [1.055, 10.125, 19.767], [10.303, 6.742, 23.344], [4.219, 8.909, 22.933], [6.998, 9.282, 18.005], [5.35, 1.499, 15.939], [4.677, 3.63, 23.778], [5.538, 10.49, 23.424], [8.065, 3.27, 22.762], [7.44, 4.488, 13.447], [3.751, 0.566, 15.181], [4.705, 6.596, 19.203], [1.357, 2.11, 17.907], [9.431, 1.774, 22.641], [8.233, 9.867, 14.062], [0.252, 0.325, 23.251], [3.539, 9.898, 21.026], [7.609, 1.796, 19.045], [6.874, 0.09, 21.798], [0.398, 3.942, 18.466], [3.994, 8.412, 14.988], [2.923, 7.323, 23.159], [1.733, 0.193, 21.73], [5.393, 8.493, 18.956], [1.34, 6.8, 21.952], [5.844, 8.744, 21.53], [1.937, 7.395, 12.657], [0.065, 5.053, 21.28], [0.882, 8.769, 22.067], [6.388, 0.255, 19.731], [5.585, 0.137, 17.33], [3.123, 6.149, 13.362], [8.257, 7.237, 16.73], [4.945, 4.173, 11.712], [8.499, 0.283, 17.952], [4.81, 4.551, 18.585], [1.093, 5.698, 15.958], [2.912, 7.097, 20.049], [3.886, 4.034, 14.319], [9.492, 2.496, 18.756], [9.608, 7.737, 15.299], [8.649, 8.14, 18.288], [1.232, 7.032, 17.29], [6.418, 1.246, 14.291], [2.646, 4.397, 12.872], [8.559, 5.803, 14.355], [3.546, 0.709, 9.254], [10.071, 0.938, 15.355], [1.572, 8.27, 18.641], [9.918, 9.658, 15.27], [7.683, 8.074, 11.072], [1.714, 9.101, 12.042]]}, "structure_after_r2SCAN": {"cell_angstrom": [10.5, 10.5, 29.0], "elements": "O O O Si O O Si Si O O O O O O Si O O Si Si O O O Si O O Si Si Si Si O O O Si Si O O O O O O O O O Si O Si O O O O O O Si Si Si O Si O Si O Si O O Si O Si Si O O O O O O O Hf Hf O O O Hf O O O Hf O Hf Hf O O O O Hf O Hf O O Hf O Hf O Hf O O Hf O Hf O O O O O O Hf O O O O Hf Hf Hf O O O O O Hf O Hf O O O Hf Hf Hf O O Hf O Hf O O O O O O Li Li O O O Li O Li O O O O O O U O O U U O U", "tags": "0101010001001100011110011111000000101000011100110011001110000000111100112121111221111222211111112111122221221222211122112221111212112112212211211111111111111111111111", "positions_angstrom": [[1.491, 1.993, 8.752], [2.985, 2.99, 10.534], [9.067, 2.102, 5.246], [6.675, 9.317, 10.729], [9.126, 8.83, 7.403], [5.004, 7.02, 11.125], [10.117, 4.784, 8.127], [3.852, 3.66, 6.415], [1.049, 8.034, 7.47], [6.926, 8.347, 16.076], [8.272, 7.332, 5.403], [5.706, 0.946, 7.973], [7.293, 2.105, 9.788], [0.488, 10.084, 8.864], [5.2, 6.271, 7.029], [8.322, 10.027, 5.208], [3.523, 3.583, 7.975], [0.648, 0.958, 9.669], [3.289, 4.335, 11.401], [10.022, 8.821, 12.109], [6.38, 10.019, 12.146], [2.605, 4.09, 5.502], [10.39, 8.672, 8.406], [1.355, 0.474, 11.092], [7.372, 5.352, 10.543], [8.519, 2.116, 10.891], [7.296, 0.415, 13.172], [8.875, 4.972, 10.831], [1.323, 4.971, 5.877], [8.034, 4.657, 5.599], [4.728, 7.453, 6.023], [4.507, 6.543, 8.477], [7.152, 0.854, 8.724], [3.943, 8.838, 6.319], [3.014, 8.39, 10.13], [4.949, 4.838, 6.325], [10.029, 4.873, 9.695], [9.481, 3.463, 7.423], [6.614, 1.457, 5.527], [8.233, 0.871, 7.505], [0.058, 4.29, 5.137], [7.589, 10.105, 9.635], [1.607, 9.615, 14.235], [3.898, 6.845, 9.976], [1.112, 4.947, 7.505], [1.286, 8.006, 5.858], [9.751, 1.586, 10.012], [5.312, 9.314, 9.863], [4.82, 10.1, 5.892], [6.773, 6.34, 7.29], [8.981, 3.524, 11.507], [10.035, 7.818, 9.732], [9.26, 3.594, 5.806], [5.319, 1.043, 6.382], [3.024, 2.375, 9.071], [6.867, 2.699, 17.077], [3.282, 9.787, 14.345], [9.29, 6.03, 7.488], [9.034, 8.709, 5.779], [0.013, 8.662, 5.129], [8.076, 6.075, 6.406], [2.578, 8.879, 5.469], [1.52, 6.485, 5.38], [8.101, 0.973, 5.882], [9.43, 6.252, 11.789], [3.855, 9.634, 9.286], [9.239, 7.782, 11.154], [4.903, 5.847, 13.922], [3.565, 8.89, 7.898], [4.25, 2.17, 5.986], [3.443, 9.861, 12.666], [8.284, 1.204, 12.174], [7.141, 5.276, 22.87], [2.926, 5.631, 10.396], [4.429, 5.513, 22.97], [4.524, 10.369, 18.87], [4.523, 6.674, 17.032], [1.746, 4.476, 16.919], [7.205, 5.692, 15.986], [4.546, 1.61, 23.009], [8.453, 0.161, 23.012], [10.02, 4.985, 14.871], [7.252, 3.638, 19.563], [9.033, 6.703, 19.24], [6.936, 6.302, 18.905], [7.21, 7.203, 22.184], [1.647, 3.469, 21.401], [5.507, 7.226, 23.403], [0.227, 3.393, 22.989], [7.226, 7.074, 13.549], [4.1, 1.735, 18.436], [3.365, 3.416, 17.694], [3.212, 9.342, 17.71], [5.438, 7.144, 15.383], [8.52, 1.284, 20.633], [9.292, 5.192, 18.007], [9.803, 8.983, 22.805], [2.167, 3.968, 19.5], [6.879, 4.633, 17.692], [0.559, 9.787, 17.086], [0.185, 0.832, 18.423], [8.27, 7.961, 23.576], [8.556, 6.086, 21.039], [9.419, 5.012, 22.564], [5.936, 1.859, 21.576], [6.062, 5.644, 12.155], [2.96, 2.019, 21.928], [5.139, 5.3, 21.155], [0.626, 1.71, 20.749], [2.575, 4.925, 22.407], [3.224, 10.402, 23.169], [8.728, 8.916, 21.095], [6.631, 3.781, 21.422], [0.478, 7.156, 19.643], [4.268, 3.235, 15.91], [1.295, 10.024, 19.53], [10.502, 6.672, 23.05], [4.418, 8.839, 22.639], [7.146, 9.287, 17.768], [5.394, 1.589, 15.777], [4.876, 3.56, 23.484], [5.737, 10.42, 23.13], [8.264, 3.2, 22.468], [7.48, 4.57, 13.305], [3.786, 0.605, 15.059], [4.861, 6.618, 18.999], [1.454, 2.129, 17.8], [9.63, 1.704, 22.346], [8.231, 9.968, 14.096], [0.451, 0.255, 22.957], [3.761, 9.911, 20.721], [7.715, 1.783, 18.738], [7.073, 0.02, 21.504], [0.495, 3.992, 18.318], [4.038, 8.441, 14.782], [3.122, 7.253, 22.865], [1.932, 0.123, 21.436], [5.536, 8.506, 18.696], [1.539, 6.73, 21.658], [6.044, 8.674, 21.236], [1.875, 7.456, 12.532], [0.246, 4.95, 20.953], [1.081, 8.699, 21.772], [6.529, 0.237, 19.458], [5.776, 0.139, 17.056], [3.189, 6.299, 13.238], [8.334, 7.212, 16.559], [4.904, 4.221, 11.586], [8.666, 0.302, 17.675], [4.941, 4.584, 18.36], [1.122, 5.672, 15.718], [3.061, 7.115, 19.834], [3.888, 4.118, 14.208], [9.57, 2.563, 18.524], [9.653, 7.796, 15.163], [8.832, 8.192, 18.013], [1.361, 7.156, 16.885], [6.418, 1.368, 14.111], [2.627, 4.525, 12.822], [8.602, 5.908, 14.184], [3.543, 0.736, 9.267], [10.153, 0.987, 15.222], [1.711, 8.257, 18.349], [9.946, 9.722, 15.262], [7.653, 8.045, 10.998], [1.659, 9.175, 11.978]]}, "run_times": ["melt and quench of 2 cells with the learned potential PET-MAD, 64 runs (166 atoms): 2,204 to 5,526 s each on 4 vCPUs (AMD EPYC, Intel Xeon).", "r²SCAN relaxation, 127 runs (166 atoms): 460 to 5,782 s each on 16 vCPUs (AMD EPYC, Intel Xeon).", "HSE06 single point, 4 runs (166 atoms): 668 to 1,312 s each on 16 vCPUs (AMD EPYC, Intel Xeon)."]}